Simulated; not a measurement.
{"formula": "Sr5Sn2As6", "space_group": "Pbam", "property": "a calculation that gave no result", "of": {"calculation": "a search for hops in a learned potential", "settings": {"ion": "As", "by": "interstitial"}}, "method": {"name": "a search for hops in a learned potential, for the crystal as relaxed in r²SCAN+rVV10", "program": "UPET 0.3.1, and the DFT code"}, "caution": "The crystal's structure or ground state is in some doubt; see the notes after the results.", "structure": {"cell": {"a": 12.466, "b": 14.123, "c": 4.248}, "sites": [["Sr", "2a", 0, 0, 0], ["Sr", "4g", 0.1213, 0.2417, 0], ["Sr", "4g", 0.1293, 0.5681, 0], ["Sn", "4h", 0.2143, 0.8955, 0.5], ["As", "4g", 0.1315, 0.8039, 0], ["As", "4h", 0.0768, 0.397, 0.5], ["As", "4h", 0.1702, 0.0774, 0.5]], "relaxed_in": "r²SCAN+rVV10", "starting_structure": "a measured one from the Crystallography Open Database"}, "ground_state": {"method": "r²SCAN+rVV10", "program": "dft", "energy_above_hull_meV_per_atom": 0, "magnetic_order": "none"}, "notes_on_the_results": {"notes": ["No barrier is given for interstitial As, since the learned potential PET-MAD lets the extra As bond to another, as a neutral atom would and an ion wouldn't, so it may have missed the ion's own hops. So DFT had no sound path to calculate. The search ran in the learned potential PET-MAD, in a supercell of 78 atoms that repeats every 12.5 Å, with the crystal's lattice held. The interstitial and its saddles were then relaxed again in a cell of 312 atoms (22.7 Å), whose energies are given. The potential has no notion of charge. The interstitial can rest in several forms. Form A is at (0.47, 0.20, 0.50), with 1 As at 2.38 Å, 2 more As at 2.92 Å and 4 Sr at 3.02 to 3.10 Å. Form B, which is 0.24 eV higher, is a pair of As atoms 2.43 Å apart that share one As1 site. Form C, which is 0.50 eV higher, is at (0.28, 0.17, 0.50), with 1 As at 2.35 Å, 2 more As at 3.21 Å, 4 Sr at 2.95 to 3.03 Å and 1 Sn at 3.24 Å. Form D, which is 0.71 eV higher, is at (0.04, 0.13, 0.50), with 1 As at 2.37 Å, 2 more As at 3.20 Å, 4 Sr at 2.94 Å and 1 Sn at 3.22 Å. Energies are counted from the interstitial's lowest form. The interstitial's lowest hops are one from form A to form B, in which 2 atoms move together, by 1.63 and 1.33 Å, with its saddle at 0.94 eV; one from form A to form C, in which 2 atoms move together, by 4.23 and 1.95 Å, at 1.05 eV; one from form A to form D, of 2.50 Å along ⟨120⟩, at 1.18 eV; one from form B to form B, in which 3 atoms move together, by 1.82, 1.34 and 1.33 Å, at 1.20 eV; one from form B to form C, in which 2 atoms move together, by 2.32 and 1.33 Å, at 1.24 eV. Of 33 candidate hops, 15 were followed to a saddle, and 3 of those proved to be several hops in a row. The search dropped 7 of the 33 beforehand, for lying over about 5 eV halfway or for sliding to another resting place. As the potential relaxes them, without DFT, the hops that it followed to a saddle cross the crystal along c at 0.94 eV. That figure doesn't count as a value. Every barrier, place, length and energy here, but the perfect crystal's, comes from structures that the learned potential relaxed and DFT didn't. In the supercell the potential has 0.94 eV for the saddle that limits its own easiest path, and on the same structures, with no atom moved, a second potential, PET-OMat, has 0.62 eV.", "The remaining notes are on the crystal's structure and ground state.", "In r²SCAN+rVV10, a gap as narrow as this crystal's is often half the real one, or less."]}, "run_times": {"this_calculation": ["The learned potential PET-MAD, relaxations and nudged elastic bands for an interstitial's hops, then single points of the smaller cell in PET-OMat (79 atoms, at least 15 paths, minima and saddles relaxed again with 313 atoms): 46 min on 16 vCPUs (AMD EPYC)."]}}